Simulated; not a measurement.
{"material": "amorphous Sb₂₁Se₆₅Te₁₄", "family": "selector and phase-change alloys", "design": {"base": "Se", "second": "Te", "second_percent": 14, "third": "Sb", "third_percent": 21, "fourth": null, "fourth_percent": 0}, "nominal_atomic_percent": {"Sb": 21.0, "Se": 65.0, "Te": 14.0}, "method": "A learned potential (a NEP) made 4 melts of about 100 atoms at 1400 K. The DFT code then cooled them on r²SCAN+rVV10's own forces, from 1200 to 300 K at 14 K/ps under 0.3 GPa, at Γ, with large-core PAW datasets, a cutoff of 300 eV, a smearing of 0.15 eV, steps of 10 fs and a loose convergence of the electrons. It then relaxed the atoms and the volume at 0 K, with its usual datasets. The load was chosen to bring six trial glasses near their measured densities when a learned potential cooled them. So fast a quench leaves more disorder than a real glass has, and the composition may really crystallise or unmix. The DFT code calculated the cells in r²SCAN+rVV10 at Γ, without spin. A cell counts as relaxed if no force is over 0.15 eV/Å. A learned potential proposes how the ions follow a strain or a field, and directions in which it slides are pinned. That can leave one cell's modulus a fifth too high. The moduli are Voigt's averages, an upper bound. Neighbours are counted within 0.4 Å of the sum of their covalent radii but not across four-membered rings, and their means are over the atoms. The mean bond length averages each kind of bond's median. The formation energy is from the elements' crystals, in the same build and at the same cutoff but on their own k-meshes, with no correction. The electrons' responses are plain r²SCAN's. ε∞ and the Born charges are by perturbation theory, on a shifted 2×2×2 mesh. The spectrum is the DFT code's, of independent electrons on a 2×2×2 mesh, with the empty bands raised by HSE06's shift. Tauc's line is fitted where α is 100,000 to 400,000 per cm. The index is at 1550 nm, from that spectrum alone. The index leaves out the defects' absorption, below the Tauc gap or under 0.25 eV in r²SCAN. From that cut up to the foot of the range of Tauc's fit, or to 0.2 eV above the cut if that is higher, ε₂ is capped by a curve of Tauc's form, (1 − cut/E)², which is scaled to meet the spectrum there, so that ε₂ falls to zero with no step. That shape is a choice. The index's standard error holds the cut and the cap still. A nearly gapless cell's index can be a fifth from the others'. In plain r²SCAN the mean gap of the cells is 0.97 eV at Γ, but 0.85 eV on the spectrum's mesh, so a gap at Γ can overstate a cell's band gap.", "check_against_measurements": "None of these values has been checked against measurements.", "density_g_per_cm3": {"mean": 4.928, "standard_error": 0.026, "cells": 4}, "youngs_modulus_gpa": null, "refractive_index": {"mean": 3.119, "standard_error": 0.026, "cells": 4}, "static_dielectric_constant": {"mean": 17.8, "standard_error": 1.243, "cells": 4}, "tauc_gap_ev": {"mean": 1.252, "standard_error": 0.017, "cells": 4}, "mean_coordination": {"mean": 2.255, "standard_error": 0.014, "cells": 4}, "mean_bond_length_angstrom": {"mean": 2.571, "standard_error": 0.005, "cells": 4}, "formation_energy_ev_per_atom": {"mean": -0.046, "standard_error": 0.002, "cells": 4}, "reuss_lower_bound_on_youngs_modulus_gpa": null, "neighbours": {"Sb": {"Se": {"number": 2.917, "median_distance_angstrom": 2.63}, "Te": {"number": 0.143, "median_distance_angstrom": 2.857}}, "Se": {"Sb": {"number": 0.942, "median_distance_angstrom": 2.63}, "Se": {"number": 0.715, "median_distance_angstrom": 2.36}, "Te": {"number": 0.35, "median_distance_angstrom": 2.57}}, "Te": {"Sb": {"number": 0.214, "median_distance_angstrom": 2.857}, "Se": {"number": 1.625, "median_distance_angstrom": 2.57}, "Te": {"number": 0.357, "median_distance_angstrom": 2.759}}}, "spectrum": {"note": "Near and below the gap it includes the defect states that so fast a quench leaves. There one cell's transition can dominate, and so coarse a mesh can exaggerate it.", "photon_energy_ev": [0.3, 0.8, 1.3, 1.8, 2.3, 2.8, 3.3, 3.8, 4.3], "epsilon_2": [0.0, 0.0, 0.377, 3.047, 7.454, 10.022, 11.274, 11.534, 10.703]}, "each_cells_hse06_gap_between_levels_at_gamma_ev": [0.996, 1.393, 1.595, 1.424], "hse06_shift_of_the_spectrum_ev": 0.437, "each_cells_refractive_index": [3.111, 3.122, 3.057, 3.184], "notes_on_the_results": {"why_null": "Values of youngs_modulus_gpa and reuss_lower_bound_on_youngs_modulus_gpa that aren't known to be sound are left out.", "remarks": ["Cell 1 gave no elastic constants. They came out unstable, which this method's noise can cause.", "HSE06's highest filled and lowest empty levels at Γ may be a defect's.", "HSE06's shift is how much further apart it puts the six levels on each side of the gap, on average, than r²SCAN does.", "Tauc's line is fitted to the cells' mean r²SCAN spectrum of independent electrons, raised by HSE06's shift, where α is 100,000 to 400,000 cm⁻¹.", "The cells that have a spectrum have a mean density of 4.928 g/cm³.", "The index depends on the place and the shape of its cut. With a linear ramp from 0.2 eV below the cut to 0.2 eV above it, in place of the cap, it would be 3.129."]}, "run_times": ["melt and quench on a learned NEP in LAMMPS, and an anneal on PET-MAD-S 1.6, of which only 4 hot melts are used here, 6 runs (97 to 103 atoms): 835 to 1,078 s each on 4 vCPUs (AMD EPYC).", "r²SCAN+rVV10 dynamics in the DFT code, for one of a quench's four stages, 16 runs (97 to 103 atoms): 175 to 371 s each on one H100.", "r²SCAN+rVV10 relaxation, 4 runs (97 to 103 atoms): 177 to 308 s each on 8 vCPUs (Intel Xeon).", "r²SCAN optical spectrum and HSE06 levels in the DFT code, 4 runs (97 to 103 atoms): 159 to 217 s each on 16 vCPUs (AMD EPYC, Intel Xeon).", "elastic constants in the DFT code, with no result: 367 s on 16 vCPUs (Intel Xeon).", "r²SCAN response to a field in the DFT code, 4 runs (97 to 103 atoms): 21 to 28 s each on one H100.", "r²SCAN+rVV10 force constants in the DFT code, along moves proposed by the learned potential PET-MAD-S 1.6, 4 runs (97 to 103 atoms): 250 to 448 s each on 16 vCPUs (Intel Xeon).", "r²SCAN+rVV10 elastic constants in the DFT code, with the ions' moves proposed by the learned potential PET-MAD-S 1.6, 3 runs (97 to 103 atoms): 223 to 361 s each on 16 vCPUs (AMD EPYC)."]}